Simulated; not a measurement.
{"formula": "Sr2NH", "space_group": "R-3m", "property": "dielectric response", "method": {"name": "r²SCAN perturbation theory, at 0 K", "program": "dft"}, "notes": ["Any group that turns in the real crystal, and would add to the static permittivity, is held here in one orientation.", "The indices and the reflectance, at normal incidence, hold well below the gap and above the vibrations, and the polarisability is by Clausius and Mossotti's relation. A single permittivity is a mean over directions, and the single index and the reflectance follow from the mean electronic permittivity. The principal indices are listed lowest first, and the birefringence is their spread.", "Tensors have x along a and y in the plane of a and b, and a Born tensor is that of the atom at its site's listed position, with a row for each direction of the field.", "The listed frequencies are harmonic, at Γ and transverse, with each degenerate set given once. Stability away from Γ wasn't calculated.", "The remaining notes are on the crystal's structure and ground state.", "The gap in r²SCAN is typically 20 to 30% too narrow, by our tests."], "caution": "Some of these results are doubtful; see the notes after them.", "values": {"static_permittivity": 18.3, "electronic_permittivity": 5.04, "ionic_permittivity": 13.2, "refractive_index": 2.24, "principal_refractive_indices": [2.203, 2.265, 2.265], "birefringence": 0.062, "reflectance_below_the_gap": 0.147, "electronic_polarisability_Å3_per_formula_unit": 10.8, "static_permittivity_tensor": [[21.5, 0, 0], [0, 21.5, 0], [0, 0, 11.9]], "electronic_permittivity_tensor": [[5.13, 0, 0], [0, 5.13, 0], [0, 0, 4.85]], "born_charges_e": [{"site": "Sr", "mean": 2.18, "tensor": [[2.34, 0, 0], [0, 2.34, 0], [0, 0, 1.85]]}, {"site": "N", "mean": -3.14, "tensor": [[-3.54, 0, 0], [0, -3.54, 0], [0, 0, -2.33]]}, {"site": "H", "mean": -1.22, "tensor": [[-1.14, 0, 0], [0, -1.14, 0], [0, 0, -1.37]]}], "infrared_active_frequencies_cm-1": [253, 352, 496, 713], "permittivity_that_each_adds": [9.45, 1.87, 1.43, 0.49], "other_optical_frequencies_cm-1": [107, 202], "highest_polar_longitudinal_frequency_cm-1": 843}, "structure": {"cell": {"a": 3.806, "c": 18.932}, "sites": [["Sr", "6c", 0, 0, 0.2615], ["N", "3a", 0, 0, 0], ["H", "3b", 0, 0, 0.5]], "relaxed_in": "r²SCAN", "starting_structure": "a calculated one from the Materials Project"}, "ground_state": {"method": "r²SCAN", "program": "dft", "energy_above_hull_meV_per_atom": 0, "magnetic_order": "none"}, "notes_on_the_results": {"notes": ["The k-mesh may be coarse for the vibrations. It wasn't refined further, since a small error in their forces would change the static permittivity by under 4%.", "Of the 13.2 that the ions add to the mean permittivity, 9.45 comes from the vibration at 253 cm⁻¹ (kinetic energy 88% N), 1.87 from that at 352 cm⁻¹ (83% N) and 1.43 from that at 496 cm⁻¹ (96% H). The polar vibrations' mean frequency, weighted by what each adds and taken over inverse squares, is 280 cm⁻¹.", "The lowest optical vibration's kinetic energy is 100% Sr, and the highest one's 90% H.", "The structure's symmetry forbids piezoelectricity."], "on_the_method": {"known_error": "In our tests against measurements, in r²SCAN, electronic permittivities of main-group and closed-shell compounds were typically 4% too high (65 crystals), and static ones under 20 were 4% off (85, mostly measured at room temperature), but no tested crystal was molecular or hydrogen-bonded."}}, "run_times": {"this_property": ["r²SCAN DFPT Γ-point phonons, permittivity and Born charges with their ground state (4 atoms, 196 k-points, further k-points of its own for the field's response): 33 s on 4 vCPUs (Intel Xeon)."]}}